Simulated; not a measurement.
{"formula": "Li3PrAs2", "space_group": "P-3m1", "property": "electric field gradients and quadrupole couplings", "method": {"name": "r²SCAN", "program": "our DFT code", "known_error": "In our tests on 74 crystals, 83 quadrupole couplings of various elements lay typically 10% from the measured ones, and within 25% four times in five, though small ones can be far off."}, "notes": ["The gradients are for atoms at rest. Vzz is the tensor's principal value of largest size. A coupling is the size of eQVzz/h, for the isotope's tabulated quadrupole moment Q (Stone, IAEA, INDC(NDS)-0833, 2021). A site's number counts its element's sites in the structure's order.", "Any hyperfine field from the 4f moments of Pr is left out.", "The remaining notes are on the crystal's structure and ground state.", "Pr is calculated as trivalent, with its 4f electrons held in the core, so their moment and levels are left out. Its PAW file is pslibrary's, regenerated with an added f projector that was set by agreement with VASP."], "caution": "The crystal's structure or ground state is in some doubt; see the notes after the results.", "structure": {"cell": {"a": 4.313, "c": 6.991}, "sites": [["Li", "1a", 0, 0, 0], ["Li", "2d", "1/3", "2/3", 0.1418], ["Pr", "1b", 0, 0, 0.5], ["As", "2d", "1/3", "2/3", 0.7598]], "relaxed_in": "r²SCAN", "starting_structure": "a calculated one, made by putting other elements into a structure from the Materials Project or the Crystallography Open Database and relaxing it with the learned potential PET-OMat"}, "values": {"sites": {"Li1": {"Vzz_1e21_V_per_m2": -0.023, "asymmetry": 0.0, "isotope": "7Li", "quadrupole_coupling_size_MHz": 0.022, "highest_NQR_line_MHz": 0.011}, "Li2": {"Vzz_1e21_V_per_m2": 0.022, "asymmetry": 0.0, "isotope": "7Li", "quadrupole_coupling_size_MHz": 0.022, "highest_NQR_line_MHz": 0.011}, "Pr": {"Vzz_1e21_V_per_m2": null}, "As": {"Vzz_1e21_V_per_m2": 0.8, "asymmetry": 0.0, "Vzz_axis": "along c (towards a neighbouring Li)", "isotope": "75As", "quadrupole_coupling_size_MHz": 6.04, "highest_NQR_line_MHz": 3.02}}}, "ground_state": {"method": "r²SCAN", "program": "our DFT code", "energy_above_hull_meV_per_atom": 0, "magnetic_order_without_4f_moments": "none"}, "notes_on_the_results": {"notes": ["In 10²¹ V/m², Vzz comes out as −2.34 (asymmetry 0.00) at Pr. That isn't given as a value, since the 4f electrons are frozen as a round shell, which leaves out their own gradient.", "By Löwdin's projections, As's p orbital along the axis of Vzz holds 1.50 electrons, and the two across it 1.50 each on average. These counts move charge from anions to cations, so they compare only between sites with like neighbours, and to about 0.03 electron. In our tests an imbalance of under 0.2 electron followed the gradient poorly.", "The remaining notes are on the crystal's structure and ground state.", "In r²SCAN, a gap as narrow as this crystal's is often half the real one, or less."]}, "run_times": {"this_property": ["Our DFT code, r²SCAN single point with electric field gradients (6 atoms, 450 k-points): 11 s on 4 vCPUs (Intel Xeon).", "Our DFT code, r²SCAN single point (6 atoms, 450 k-points): 12 s on 4 vCPUs (Intel Xeon).", "Together these used 92 vCPU-seconds."]}}